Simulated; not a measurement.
{"formula": "La3Ni4", "space_group": "Cmcm", "property": "orbital make-up of the electronic states", "method": {"name": "r²SCAN, with Löwdin's projections of the states", "program": "our DFT code", "known_error": "In our tests on 61 crystals, our DFT code and VASP agreed within 0.05 eV on a centre and 1 point on a share nine times in ten, but another choice of orbitals often changes a share by 10 to 60% of itself, and typically moves a centre by 0.1 eV, or by 0.3 for an early metal's d and 0.7 for a metal's p."}, "notes": ["Our DFT code projects the states on free atoms' orbitals, made orthogonal by Löwdin's method, and our own script averages over energy, so counts and shares are approximate.", "A shell's centre is the mean energy of the middle 80% of its filled states, over all its element's atoms, and its marks are the means around their 10% and 90% points. Its count includes its share of the bonds, so a formally empty shell has one too.", "Energies are from the Fermi level, and states are counted down to −12 eV, or −17 for La 5d. A shell may have gaps between its marks, so its centre is a mean and needn't be a level. Weight in a distant band can pull a mark far out, and the centre too.", "Densities of states are of both spins, and are converged to about 5%, except beside narrow peaks and in dips. Those at the Fermi level are averaged over about 0.1 eV, so beside a steep edge they take in its tail.", "The rest of the states lies in shells that aren't named, such as most elements' outer s, or in no orbital, as between the atoms. Most metals' empty p shells aren't projected on, so their neighbours' counts and shares take in part of that weight.", "The d shell of La is wide enough to take in part of the neighbours' states, so its weight in the filled states and at the Fermi level can be too high.", "The f shell of La is empty in the free atom, so its count is mixed in from other states, and its weight in the filled states and at the Fermi level depends much on the projection."], "values": {"filled_shells": {"La 5d": {"electrons_per_atom": 2.5, "centre_eV": -2.17, "lower_mark_eV": -4.0, "upper_mark_eV": -0.4}, "La 4f": {"electrons_per_atom": 0.2, "centre_eV": -1.71, "lower_mark_eV": -3.0, "upper_mark_eV": -0.4}, "Ni 3d": {"electrons_per_atom": 8.8, "centre_eV": -1.86, "lower_mark_eV": -2.8, "upper_mark_eV": -0.9}}, "states_at_the_fermi_level_per_eV_per_atom": 0.7, "mean_states_per_eV_per_atom_in_ranges_from_the_fermi_level": {"−1.5 to 0 eV": 1.45, "−0.3 to 0 eV": 0.76, "0 to 0.3 eV": 0.73, "0 to 1.5 eV": 0.85}, "shares_at_the_fermi_level_percent": {"Ni 3d": 41, "La 5d": 39, "La 4f": 4, "the rest": 17}, "states_at_the_fermi_level_per_eV_per_atom_of_its_element": {"La 5d": 0.63, "La 4f": 0.064, "Ni 3d": 0.5}}, "structure": {"cell": {"a": 4.351, "b": 9.321, "c": 13.841}, "sites": [["La", "4c", 0, 0.0389, 0.25], ["La", "8f", 0, 0.2553, 0.5981], ["Ni", "4a", 0, 0, 0], ["Ni", "4c", 0, 0.3405, 0.25], ["Ni", "8f", 0, 0.4536, 0.0837]], "relaxed_in": "r²SCAN", "starting_structure": "a calculated one from the Alexandria database"}, "ground_state": {"method": "r²SCAN", "program": "our DFT code", "energy_above_hull_meV_per_atom": 5, "magnetic_order": "none"}, "notes_on_the_results": {"notes": ["Within 1.5 eV of the Fermi level the density of states, per eV and atom and averaged over about 0.1 eV, is highest (2.83) at −1.30 eV. It stays above half of that from −2.98 to −0.88 eV, which reaches beyond those 1.5 eV. Within 1.5 eV of the Fermi level it is lowest (0.69) at +0.05 eV."]}, "run_times": {"this_property": ["Our DFT code, r²SCAN single point with density of states (14 atoms, 243 k-points, 1,445-point k-mesh for the density of states): 74 s on 16 vCPUs (AMD EPYC)."]}}